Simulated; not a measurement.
{"formula": "SrScPt2Zn", "space_group": "I-4m2", "property": "plasma frequency and Fermi velocity", "method": {"name": "r²SCAN", "program": "The DFT code and BoltzTraP2 26.3.1", "known_error": "In our tests on 28 metals, its plasma frequencies missed the measured ones by 13% in the median and were mostly too high, most of all in the magnets Fe and FeSn, at 1.7 and 2.6 times the measured."}, "notes": ["BoltzTraP2 interpolated the bands from 180 irreducible k-points. The sums over the Fermi surface are at 300 K, without spin–orbit coupling. The plasma frequency is Drude's, unscreened. All electrons are taken to have one mean free path λ, which isn't calculated. Correlations that make electrons heavier are left out."], "values": {"plasma_frequency_eV": 3.85, "rms_fermi_velocity_1e5_m_per_s": 5.39, "resistivity_times_mean_free_path_1e-16_ohm_m2": 19.3, "lowest_plasma_frequency_eV": 3.54, "highest_plasma_frequency_eV": 4.41, "resistivity_times_mean_free_path_along_best_axis_1e-16_ohm_m2": 15.5, "resistivity_times_mean_free_path_along_worst_axis_1e-16_ohm_m2": 21.9}, "structure": {"cell": {"a": 4.211, "c": 11.95}, "sites": [["Sr", "2a", 0, 0, 0], ["Sc", "2c", 0, 0.5, 0.25], ["Pt", "4e", 0, 0, 0.387], ["Zn", "2d", 0, 0.5, 0.75]], "relaxed_in": "r²SCAN", "starting_structure": "a calculated one from the Alexandria database"}, "ground_state": {"method": "r²SCAN", "program": "dft", "energy_above_hull_meV_per_atom": 33, "magnetic_order": "none"}, "notes_on_the_results": {"notes": ["The plasma frequency is 3.54 eV in the ab plane and 4.41 along c, with a root mean square of 3.85. On their own k-mesh, these sums have 0.41 states per eV and atom at the Fermi level.", "The resistivity times λ is 21.9 × 10⁻¹⁶ Ω m² in the ab plane and 15.5 along c, with a harmonic mean of 19.3."]}, "run_times": {"this_property": ["r²SCAN single point with band energies, 3 runs (5 atoms, 400 k-points): from 12 s (bands at 87 k-points) to 25 s (bands at 320 k-points) on 4 vCPUs (AMD EPYC), summing to 57 s.", "BoltzTraP2, band interpolation and Boltzmann transport, 2 runs (5 atoms, 4 bands): 7 s (180 irreducible k-points) and 9 s (87 irreducible k-points) on 4 vCPUs (AMD EPYC).", "Together these used 4.9 vCPU-minutes."]}}